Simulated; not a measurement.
{"material": "amorphous Si₃₇As₃₃Se₃₀", "nominal_atomic_percent": {"As": 33.0, "Se": 30.0, "Si": 37.0}, "how_its_cells_were_made": "A learned potential (a NEP) cooled 6 melts of about 100 atoms (starting temperature 1200 K) at 0.7 K/ps, under 0.3 GPa, and another, PET-MAD, annealed them. VASP, in r²SCAN+rVV10 without spin, then relaxed each glass's atoms and volume at 0 K. The melts were cooled under a load, which was chosen to bring six trial glasses near their measured densities. So fast a quench leaves more disorder than a real glass has, and the composition may really crystallise or unmix.", "cell": "Number 1 of 6. One cell's values scatter about the glass's.", "atoms_in_the_cell": {"As": 32, "Se": 29, "Si": 36}, "structure": {"method": "A learned potential's quench, last relaxed in r²SCAN+rVV10 by our DFT code.", "cubic_cell_side_angstrom": 13.695, "positions_angstrom": {"As": [[2.76, 13.02, 13.3], [0.99, 12.78, 3.81], [10.39, 7.23, 6.82], [2.13, 12.95, 6.03], [8.28, 0.58, 11.15], [3.97, 11.28, 5.59], [2.97, 7.41, 3.1], [12.92, 0.62, 7.71], [8.77, 1.97, 1.76], [13.35, 9.38, 5.53], [10.67, 6.09, 4.53], [10.64, 2.78, 5.22], [9.62, 0.07, 3.2], [13.36, 1.15, 4.17], [8.72, 5.27, 10.12], [10.93, 7.18, 12.95], [3.76, 0.97, 1.23], [4.02, 0.61, 5.26], [5.06, 5.52, 5.87], [10.53, 1.12, 8.4], [4.93, 2.2, 12.07], [9.94, 3.43, 7.56], [12.15, 13.25, 5.6], [11.88, 0.48, 2.32], [10.15, 8.93, 9.55], [3.67, 11.04, 3.06], [9.88, 0.54, 5.99], [11.84, 9.47, 12.95], [6.99, 6.41, 8.91], [6.09, 0.15, 1.27], [6.94, 2.05, 5.08], [9.99, 11.16, 12.75]], "Se": [[1.17, 2.35, 11.23], [0.23, 5.46, 5.13], [12.08, 11.79, 1.85], [4.7, 6.24, 13.54], [2.49, 9.22, 12.54], [8.02, 6.19, 1.45], [7.39, 8.51, 11.64], [12.59, 11.91, 10.58], [3.21, 6.65, 10.26], [6.11, 8.36, 3.89], [0.41, 13.28, 13.59], [7.35, 9.64, 7.07], [13.13, 8.11, 2.32], [7.02, 12.73, 8.12], [13.4, 6.71, 8.53], [7.12, 11.97, 4.23], [6.54, 9.98, 0.91], [11.72, 4.41, 2.05], [0.88, 5.84, 13.07], [11.61, 2.19, 12.68], [10.59, 11.25, 7.6], [2.73, 7.71, 6.63], [3.03, 2.78, 4.88], [4.22, 3.65, 8.61], [3.8, 10.26, 9.12], [1.04, 2.61, 1.4], [5.64, 11.88, 11.64], [3.36, 0.22, 9.42], [5.41, 4.1, 2.34]], "Si": [[9.93, 9.77, 4.17], [4.98, 1.81, 9.73], [6.97, 6.59, 5.07], [7.11, 1.13, 9.05], [8.74, 10.24, 10.94], [2.68, 9.95, 7.12], [0.41, 10.31, 7.55], [7.65, 9.78, 4.78], [2.45, 8.8, 10.28], [1.46, 4.9, 1.38], [9.88, 11.45, 2.54], [10.92, 7.9, 3.03], [6.25, 0.22, 12.5], [2.97, 0.97, 11.56], [0.47, 7.32, 6.44], [8.68, 3.21, 3.87], [8.03, 7.45, 6.98], [3.67, 5.59, 1.81], [0.85, 6.41, 3.09], [0.13, 1.82, 13.16], [7.5, 12.17, 10.3], [8.84, 10.11, 0.85], [11.02, 2.56, 1.17], [12.69, 12.03, 8.31], [5.87, 11.66, 2.3], [9.34, 7.33, 11.16], [3.2, 13.39, 3.17], [7.63, 2.75, 7.33], [2.82, 6.93, 12.48], [11.06, 9.46, 6.16], [9.59, 7.82, 1.1], [8.51, 5.55, 3.63], [0.26, 8.78, 9.36], [12.17, 9.63, 10.63], [6.13, 4.54, 7.73], [5.15, 3.6, 4.56]]}}, "density": {"method": "The volume that VASP's r²SCAN+rVV10 gave after the learned potential's quench.", "known_error": "It was about 4% under the measured density in 32 chalcogenide glasses and films.", "g_per_cm3": 3.68}, "thermal_conductivity": {"method": "Calculated by the harmonic theory of Allen and Feldman, in r²SCAN+rVV10 without spin, by our plane-wave PAW DFT code. That relaxed the cell's atoms again at its volume, to 0.003 eV/Å, and found its force constants by perturbation theory, at 300 eV and Γ. They were interpolated to 4×4×4 wavevectors. The long-ranged forces of the Born charges are left out in this cell, where the filled and empty levels at that k-point, which may be a defect's, lie within 0.5 eV, and the levels there are smeared by 0.05 eV. A mode's diffusivity sums its couplings to the others by the heat flux, and we gave that sum's delta function a Gaussian's standard deviation of 0.61 meV, which is four spacings of the lower half of the modes. The modes have Bose–Einstein statistics, and the structure is frozen at every temperature. Anharmonicity, the long free paths of sound waves, any electrons' heat and a film's interfaces are left out.", "known_error": "It usually reads low, and it failed its check on changes. For about 35 chalcogenide glasses and films at room temperature, it gave a median of about 0.75 of the measured value, and 0.6 to 1.15 for eight in ten. Most bulk selenides read about 0.7, as did Ge₂Sb₂Te₅, the best-measured film, while one laboratory's films and two Te-rich glasses mostly read high. It followed the changes among bulk Ge–Ga–Se glasses, but among like tellurides it did worse than assuming none. Other temperatures are unchecked, and many such glasses soften or crystallise below 600 K.", "at_300_k_w_per_m_k": 0.191, "along_x_y_and_z_at_300_k_w_per_m_k": [0.183, 0.18, 0.212], "by_temperature_w_per_m_k": {"100 K": 0.161, "150 K": 0.176, "200 K": 0.184, "250 K": 0.189, "300 K": 0.191, "400 K": 0.194, "500 K": 0.196, "600 K": 0.197}}, "run_times": ["r²SCAN+rVV10 relaxation, perturbation theory and Allen–Feldman sums in our DFT code (97 atoms): 620 s on 16 vCPUs (AMD EPYC)."]}